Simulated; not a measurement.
{"formula": "CoNi4Ru", "space_group": "C2/m", "property": "Bader charges", "method": {"name": "r²SCAN, with Bader's analysis of the density", "program": "our DFT code", "known_error": "In our tests on over 100 crystals, our DFT code's and VASP's mean charges of an element differed by 0.01 e in the median, and by about 0.3 e at most, in perchlorates, where our DFT code's match a calculation with all the electrons."}, "notes": ["A Bader charge is not an oxidation state: in a salt it's usually smaller, and in an alloy it also counts how the atoms share the space.", "Our own script averages the atoms' charges, and gives any maximum of the density on a bond between two like atoms of a non-metal or metalloid to those atoms.", "Electrons between the atoms, as in an electride, count as an atom's unless the density has a maximum there.", "The remaining notes are on the crystal's structure and ground state.", "r²SCAN puts the magnetic metals Cr, Fe and Co too low in energy beside many of their compounds, so one that has been made can seem unstable, most of all where that element is among its competing phases.", "r²SCAN can give a metal moments that are too large, or that the real one lacks, and can choose the wrong order."], "caution": "The crystal's structure or ground state is in some doubt; see the notes after the results.", "structure": {"cell": {"a": 7.913, "b": 3.585, "c": 5.018, "beta": 108.52}, "sites": [["Co", "2a", 0, 0, 0], ["Ni", "4i", 0.3299, 0, 0.1608], ["Ni", "4i", 0.3353, 0, 0.673], ["Ru", "2c", 0, 0, 0.5]], "relaxed_in": "r²SCAN", "starting_structure": "a calculated one from the Alexandria database"}, "values": {"mean_charges_e": {"Co": 0.23, "Ni": -0.03, "Ru": -0.12}, "mean_basin_volumes_Å3": {"Co": 10.4, "Ni": 10.7, "Ru": 14.2}}, "ground_state": {"method": "r²SCAN", "program": "our DFT code", "energy_above_hull_meV_per_atom": 65, "magnetic_order": "ferromagnetic"}, "notes_on_the_results": {"notes": ["The remaining notes are on the crystal's structure and ground state.", "The ground state leaves out spin–orbit coupling, which is strong on Ru, and can change or remove the moments, and with them the order and any gap."]}, "run_times": {"this_property": ["Our DFT code, r²SCAN single point with Bader charges (6 atoms, 1,470 k-points, spin-polarised): 73 s on 16 vCPUs (Intel Xeon)."]}}